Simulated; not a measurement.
{"step": "CH3N(CH3)CHCN(CH3)CH3* + O* → CH3N(CH2)CHCN(CH3)CH3* + OH*", "face": "Co(0001)", "about": "Part of a network of reactions for the thermal atomic layer deposition of Co on itself. The slab was cut from the crystal at rev-vdW-DF2's lattice (a = 2.478, c = 4.003 Å), and is 6.0 Å thick, with its lowest 50% of atoms held. It's a magnet in rev-vdW-DF2, with up to 1.7 μB on an atom, and the learned potentials that proposed its structures take no spin. In rev-vdW-DF2's tests of this slab with Cl, CO and an adatom, a finer k-mesh than the energies' moved an energy of adsorption by up to 0.02 eV (1.2%), a wider cell (where the site was the same) by 0.01 eV (0.7%), and more held layers by 0.02 eV (0.9%), where the percentages are of those energies' mean size. r²SCAN+rVV10 makes the clean slab a stronger magnet than rev-vdW-DF2 does (1.80 μB an atom against 1.67), and can stand apart on it: counted from CH₄ and H₂, it puts a C atom 0.67 eV higher, against at most 0.13 on the pure metals without spin.", "method": "Plane-wave PAW DFT in our DFT code. rev-vdW-DF2 made the structures and vibrations, from starts that learned potentials proposed, and r²SCAN+rVV10, optB88-vdW and RPBE are single points on those structures. optB88-vdW is close kin to rev-vdW-DF2, so their agreement shows little, and RPBE has no dispersion, so it binds large fragments too weakly. A star marks what is adsorbed. Each fragment is alone in its cell on a clean face, where a film that grows is crowded and rough. Energies are electronic, with no zero-point energy unless they say so. The slab is Co64, with its lowest 32 atoms held, in a cell of 0.85 nm² by 22.5 Å, with a dipole correction. Its k-mesh is 2×2 shifted for structures and 3×3 shifted for energies, which are extrapolated from a Gaussian smearing of 0.2 eV. Each energy had a search for lower electronic states. rev-vdW-DF2's also tested for a magnet, and the other methods have spin only where it found one. Wavenumbers are with the slab held still, so by the reduced mass the stretch of a bond to one of its atoms is too low, by up to about half where that atom is much the lighter. Reactants and products are each at their lowest found, and apart, from runs that aren't among those timed here. Atoms count as bonded within 1.22 times the sum of their covalent radii plus 0.1 Å, and hollows of different stacking aren't told apart.", "search": "The learned potential PET-MAD began 18 scans and 40 guesses with the bonds half made, and refined the lowest, which it also tried at 24 other places. Another learned potential climbed from 32 copies of the lowest tops. DFT tried 4 of the lowest paths, and a lower one may exist. Moves between sites and conformers are taken to be faster than the step. One calculator jumped between all these structures, which is the likely cause of any warning on its trajectory's energy.", "known_errors": ["Against 15 barriers of small molecules on Ru, Rh, Ir and NiAl, derived from measurements (three are those of functionals that match molecular beams, one of them RPBE), the mean absolute error was 0.41 eV (46% of the mean size) in rev-vdW-DF2, 0.50 (55%) in r²SCAN+rVV10, 0.35 (39%) in optB88-vdW and 0.16 (18%) in RPBE. On average rev-vdW-DF2 put the 7 from the gas 0.56 eV (77%) too low, the 5 splittings on the surface 0.29 eV (31%) too low and the 3 recombinations 0.28 eV (22%) too high. In rev-vdW-DF2, 29 differences between them of over 0.2 eV (0.87 on average) were 58% off, and 86% had the right sign. So rev-vdW-DF2 missed our pass mark (0.2 eV and 25%, with differences under 50% off and 85% right in sign). RPBE met it. Trends between faces are barely tested. No measured case had a halogen, a precursor or a large ligand, or was on Mo or a silicide.", "A random 162 steps were searched again on PET-MAD alone, about three times as hard and from another seed. In rev-vdW-DF2 its top was over 0.1 eV lower (about 14% of a typical barrier) in 24, and that much higher in 11. Only 10 of the lower ones were converged saddles that lead to the products, and those were at most 0.5 eV lower.", "As a test of the program alone, VASP made r²SCAN+rVV10 single points on the same structures for 1099 steps of smaller fragments without spin. Its barriers differed from our DFT code's by a mean 0.004 eV (0.6% of their mean size), and by at most 0.03."], "outcome": "The top is a saddle that was converged on DFT's forces, with a negative curvature along its mode. DFT relaxations from its two sides gave the structures before and after it. Those could stop at 0.05 eV/Å, so either may be a shelf and no true minimum.", "top_above_the_reactants_eV": {"rev-vdW-DF2": 1.29, "r²SCAN+rVV10": 1.17, "optB88-vdW": 1.38, "RPBE": 1.45, "range": "0.28 eV, 21% of their mean size (0.21 eV without RPBE)"}, "reaction_energy_eV": {"rev-vdW-DF2": 0.17, "r²SCAN+rVV10": 0.02, "optB88-vdW": 0.28, "RPBE": 0.37, "range": "0.35 eV, 167% of their mean size (0.26 eV without RPBE)", "signs": "too near zero to tell"}, "rates": {"about": "By transition-state theory, at kT/h over the highest in free energy of the top and the two sides, with no tunnelling, diffusion or count of equivalent paths. Where two fragments meet, a constant is per site, and is to be multiplied by both coverages. The adsorbate's atoms vibrate harmonically on a rigid slab, with imaginary modes and those under 50 cm⁻¹ raised to that, which understates the entropy of what is loosely bound.", "°C": [200, 300, 400], "forward": {"rev-vdW-DF2_zero_point_change_to_the_top_eV": -0.16, "rev-vdW-DF2_prefactor_over_the_top_at_300_°C_per_s": "3.9e+12", "log10_rate_constant_per_s": {"rev-vdW-DF2": [0.6, 2.7, 4.2], "r²SCAN+rVV10": [1.8, 3.7, 5.1], "optB88-vdW": [-0.4, 1.9, 3.5], "RPBE": [-1.1, 1.3, 3.0], "range": [2.9, 2.4, 2.1], "range_without_RPBE": [2.2, 1.8, 1.6]}}, "backward": {"rev-vdW-DF2_zero_point_change_to_the_top_eV": -0.07, "rev-vdW-DF2_prefactor_over_the_top_at_300_°C_per_s": "2.3e+12", "log10_rate_constant_per_s": {"rev-vdW-DF2": [1.3, 3.2, 4.5], "r²SCAN+rVV10": [0.9, 2.9, 4.3], "optB88-vdW": [1.4, 3.3, 4.6], "RPBE": [1.7, 3.5, 4.8], "range": [0.8, 0.6, 0.5], "range_without_RPBE": [0.5, 0.4, 0.3]}}}, "in_rev-vdW-DF2": {"apart": {"CH3N(CH3)CHCN(CH3)CH3*": "N to 1 Co (×2); C to 3 Co; C to 1 Co", "O*": "O to 3 Co", "CH3N(CH2)CHCN(CH3)CH3*": "C to 2 Co; N to 1 Co (×2); C to 1 Co; C to 3 Co", "OH*": "O to 3 Co"}, "along_the_path": {"before": {"eV_against_the_top_on_the_structures_mesh": -1.28, "parting_C14–H17_Å": 1.1, "forming_H17–O22_Å": 2.39, "bonded": "N to 1 Co (×2); C to 3 Co; C to 1 Co; O to 3 Co"}, "top": {"eV_against_the_top_on_the_structures_mesh": 0.0, "parting_C14–H17_Å": 1.46, "forming_H17–O22_Å": 1.22, "bonded": "N to 1 Co (×2); C to 3 Co; C to 1 Co (×2); H to 1 Co; O to 3 Co"}, "after": {"eV_against_the_top_on_the_structures_mesh": -0.92, "parting_C14–H17_Å": 4.17, "forming_H17–O22_Å": 0.97, "bonded": "N to 1 Co (×2); C to 3 Co; C to 1 Co; C to 2 Co; O to 3 Co"}}, "at_the_top": {"bonds_to_the_slab_Å": {"N5–Co(s)": [2.07], "C10–Co(s)": [1.93, 2.1, 2.29], "C11–Co(s)": [2.06], "N13–Co(s)": [2.05], "C14–Co(s)": [2.27], "H17–Co(s)": [1.79], "O22–Co(s)": [1.89, 1.9, 2.17]}, "own_bonds_Å": {"C1–N5": 1.48, "N5–C6": 1.48, "N5–C10": 1.46, "C10–C11": 1.41, "C11–N13": 1.46, "N13–C14": 1.48, "N13–C18": 1.48, "H17–O22": 1.22}, "bader_charge_e": -1.41, "bader_charges_e": {"C1": 0.3, "N5": -0.97, "C6": 0.29, "C10": -0.04, "C11": 0.15, "N13": -0.95, "C14": -0.0, "C18": 0.29, "O22": -1.04}, "work_function_eV": {"clean": 5.21, "with_it": 3.62}, "d_band_centre_of_the_bonded_atoms_when_clean_eV": -1.39, "moment_of_the_cell_μB": {"clean": 106.89, "with_it": 105.78}, "largest_move_of_a_slab_atom_Å": 0.11, "wavenumbers_cm-1": "1361i 95 110 135 155 175 188 218 239 271 276 290 303 327 343 352 372 421 444 472 504 535 571 583 653 783 808 869 960 973 999 1015 1068 1071 1101 1133 1137 1152 1157 1199 1214 1245 1364 1369 1372 1390 1401 1408 1422 1424 1429 1431 1441 1573 2772 2870 2884 2886 2895 2931 2960 2966 2990 3000 3011 3028", "structure_Å": "C1 0.00 0.00 2.82; H2 0.87 -0.32 2.23; H3 0.03 -0.52 3.80; H4 0.04 1.09 2.98; N5 -1.25 -0.35 2.11; C6 -2.39 0.05 2.94; H7 -2.35 -0.45 3.93; H8 -3.34 -0.21 2.44; H9 -2.36 1.14 3.08; C10 -1.24 -1.70 1.57; C11 -2.20 -2.63 2.02; H12 -2.94 -2.37 2.79; N13 -1.88 -4.06 2.02; C14 -3.14 -4.81 2.19; H15 -3.55 -4.61 3.21; H16 -2.93 -5.89 2.17; H17 -4.37 -4.12 1.78; C18 -0.87 -4.42 3.04; H19 -0.66 -5.49 2.97; H20 0.05 -3.84 2.86; H21 -1.27 -4.18 4.05; O22 -5.34 -3.50 1.38; Co(s) -1.39 0.03 0.08; Co(s) -2.64 -2.14 0.07; Co(s) -0.11 -2.17 0.06; Co(s) -1.38 -4.34 0.05; Co(s) -3.86 -4.39 0.08; Co(s) -5.12 -2.13 0.08; Co(s) -6.42 -4.35 0.07"}}, "run_times": ["a search for a fragment's poses with the learned potential PET-MAD (85 atoms): 655 s on 16 vCPUs (AMD EPYC).", "a search for a step's saddles with the learned potential PET-MAD (86 atoms): 1,589 s on 16 vCPUs (Intel Xeon).", "rev-vdW-DF2 search for a saddle and its ends in our DFT code, with the learned potential PET-MAD choosing the steps, 2 runs (86 atoms): 1,275 to 3,444 s each on 16 vCPUs (Intel Xeon).", "rev-vdW-DF2 relaxation of a slab in our DFT code (64 atoms): 82 s on 16 vCPUs (Intel Xeon).", "rev-vdW-DF2 single point on a slab in our DFT code, with a search for lower electronic states, 3 runs (64 to 86 atoms): 138 to 294 s each on 16 vCPUs (AMD EPYC, Intel Xeon).", "r²SCAN+rVV10 single point on a slab in our DFT code, with a search for lower electronic states, 2 runs (64 to 86 atoms): 241 to 640 s each on 16 vCPUs (AMD EPYC, Intel Xeon).", "optB88-vdW single point on a slab in our DFT code, with a search for lower electronic states, 2 runs (64 to 86 atoms): 200 to 277 s each on 16 vCPUs (AMD EPYC, Intel Xeon).", "RPBE single point on a slab in our DFT code, with a search for lower electronic states, 2 runs (64 to 86 atoms): 124 to 383 s each on 16 vCPUs (AMD EPYC, Intel Xeon).", "searches for saddles and their ends with a learned potential, and not DFT (86 atoms): 16 s on one shared H100.", "rev-vdW-DF2 force constants of an adsorbate by finite differences in our DFT code, 4 runs (86 atoms): 587 to 2,125 s each on 16 vCPUs (AMD EPYC, Intel Xeon)."]}